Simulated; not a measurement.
{"formula": "Tl3WI2Br6", "space_group": "P-1", "property": "effective masses", "method": {"name": "r²SCAN+U+rVV10 without spin–orbit coupling or phonons, as the bare bands' conductivity masses, averaged over each edge's carriers at 300 K", "program": "The DFT code and BoltzTraP2 26.3.1"}, "notes": ["A carrier's mass is the harmonic mean over directions.", "The distance to the next band is the least at one k-point, among the states within 0.1 eV of the edge.", "Spin–orbit coupling on its heavy atoms can change the masses markedly.", "The moments are held in their order, which a real crystal may have lost at 300 K. Another order, even of nearly the same energy, can halve or double a heavy mass.", "These masses can depend strongly on the U, and with the same U two codes differed by a quarter in one of our tests. Real carriers in such a crystal may hop as small polarons, which are left out.", "The remaining notes are on the crystal's structure and ground state.", "The magnetic orders were compared without spin–orbit coupling, which is strong on W, and can change which is lowest.", "r²SCAN+U+rVV10 can choose the wrong magnetic order, or give one to a crystal that really has none.", "With a U, an order of the d orbitals can distort a crystal far more than it really does."], "caution": "Some of these results are doubtful; see the notes after them.", "values": {"electron_mass_mₑ": 1.2, "electron_masses_by_direction_mₑ": {"at 20° from [101]": 0.66, "at 17° from [10−1]": 1.4, "at 22° from [110]": 4.5}, "electron_density_of_states_mass_mₑ": 1.2, "effective_density_of_conduction_states_at_300_K_per_cm3": 3.1e+19, "distance_to_the_next_conduction_band_of_its_spin_eV": 0.7, "hole_mass_mₑ": 3.4, "hole_masses_by_direction_mₑ": {"at 13° from b": 1.5, "at 15° from the normal to the bc plane": 7.8, "at 7° from the normal to the ab plane": 14}, "hole_density_of_states_mass_mₑ": 4.2, "effective_density_of_valence_states_at_300_K_per_cm3": 2.2e+20, "distance_to_the_next_valence_band_of_its_spin_eV": 0.2}, "structure": {"cell": {"a": 6.289, "b": 8.359, "c": 8.903, "alpha": 65.45, "beta": 87.15, "gamma": 86.79}, "sites": [["Tl", "1a", 0, 0, 0], ["Tl", "1c", 0, 0.5, 0], ["Tl", "1f", 0.5, 0, 0.5], ["W", "1g", 0, 0.5, 0.5], ["I", "2i", 0.3917, 0.178, 0.1356], ["Br", "2i", 0.1871, 0.6772, 0.6246], ["Br", "2i", 0.2509, 0.613, 0.25], ["Br", "2i", 0.2557, 0.2352, 0.649]], "relaxed_in": "r²SCAN+U+rVV10 (U = 3 eV on W)", "starting_structure": "a calculated one from the Alexandria database"}, "ground_state": {"method": "r²SCAN+U+rVV10", "program": "dft", "energy_above_hull_meV_per_atom": 115, "magnetic_order": "antiferromagnetic"}, "notes_on_the_results": {"notes": ["The gap of these bands, 0.21 eV, is well under HSE06's, 0.39, so their edges may be other states than the real ones, or have other shapes.", "The magnetic cell is twice as large as the crystal's primitive cell. That folds the bands, so the next band can be the same one, brought from another wavevector.", "The remaining notes are on the crystal's structure and ground state.", "The crystal's relaxation began in space group C2/m with 12 atoms in the primitive cell, and didn't keep that symmetry.", "The gap in r²SCAN+U+rVV10 may be too narrow, but a U on Mo or W can also open a gap in a crystal that is really a metal."], "on_the_method": {"known_error": "We have no test on magnets or on bands as narrow as its holes', whose masses depend strongly on the functional and the U, and whose real carriers often hop as small polarons."}}, "run_times": {"this_property": ["r²SCAN+U+rVV10 single point with band energies, 7 runs (24 atoms, 144 k-points, spin-polarised): from 36 s (bands at 1 k-point) to 6.1 min (bands at 274 k-points) on 16 vCPUs, summing to 16 min.", "BoltzTraP2, band interpolation and Boltzmann transport (24 atoms, 8 bands, 566 irreducible k-points): 13 s on 4 vCPUs (Intel Xeon).", "Together these used 4.4 vCPU-hours."]}}